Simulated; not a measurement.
{"material": "amorphous SiO₂/largely crystalline HfO₂ with an oxide layer of 50% Pm and 50% Sm, at 10.9×10¹⁴ cations/cm²", "family": "thinner and thicker dipole layers between amorphous silica and largely crystalline hafnia", "design": {"dopant": "Pm", "codopant": "Sm", "share": 50, "cations": 12}, "added_cations_1e14_per_cm2": {"Pm": 5.44, "Sm": 5.44}, "method": "Learned potentials made this structure. NEP89 quenched the two films, and PET-MAD relaxed them, and then, with every mass set to 25 u, melted the middle of the stack at 5000 K, held it at 3200 K for 4.5 ps, cooled it to 1400 K in 9 ps and then to 100 K, and relaxed it. r²SCAN in our DFT code at 500 eV (PAW, Γ point, dipole correction) then relaxed it for up to 12 steps, towards 0.12 eV/Å. Atoms tagged 0 stayed where the potentials put them, and those tagged 2 moved as one body. The undoped stacks' and crystalline oxides' values were calculated beforehand in our DFT code, with the same PAW files. A threshold shift is the vacuum step of a blank, which is the same stack with a layer of HfO₂, less this stack's. The learned potential is poor for open 4f shells, so it melted La in place of Pm, and only the DFT relaxation tells the two apart. There Pm is trivalent, with its 4f electrons held in the core, so their levels are left out of the gap. The learned potential is poor for open 4f shells, so it melted Y in place of Sm, and only the DFT relaxation tells the two apart. There Sm is trivalent, with its 4f electrons held in the core, so their levels are left out of the gap. The blank's layer has as many cations as this one. What HSE06 adds to the blank is taken from a blank with eight. No cell was tested for whether bonds still join the silica to the hafnia.", "check_against_measurements": "At this dose the method failed its check. With La, Al and Y, mean shifts from the blank were 0.37 V off, where predicting no shift gives 0.29, though the three came out in the measured order. From the stack with no layer, which wasn't the check's zero, they were 0.20 V off. The measured values were interpolated or scaled from other doses, and the other elements and quantities are unchecked at this one. No measured shift was compared for Pm. No measured shift was compared for Sm.", "limits": "There is no silicon channel, gate metal or fixed charge, and the layer was put at the interface by hand. The potentials have no explicit long-range electrostatics. PET-MAD's energies favour large dipoles more than r²SCAN's do, so it probably exaggerates differences between layers. The slab's free faces can set its gap. The melt's height is fixed by an assumed volume for each oxide, which the added thickness mostly repeats.", "note": "This is one small glass. Its step scatters from glass to glass by 0.6 to 1.2 V, depending on the layer, so only the mean of many is a prediction. A state's shares are as our DFT code divides it among the atoms, and another division would give other shares.", "caution": "Some of these results are doubtful; see the notes after them.", "zero_of_the_shifts": "The blank only adds HfO₂ to HfO₂, which should shift nothing, yet its vacuum step lies 0.41 ± 0.05 V from that of the stack with no layer, for an unknown cause. So the zero of these shifts is unsure by about that much, and those from the blank were mostly more negative than the measured ones.", "threshold_shift_of_all_cells_V": {"mean": -0.766, "standard_error": 0.071, "cells": 128, "mean_from_the_stack_with_no_layer": -0.356}, "r2SCAN": {"vacuum_step_hafnia_less_silica_eV": -1.033, "slab_gap_eV": 4.127, "highest_filled_state_shares": {"O": 0.95, "Si": 0.0, "Hf": 0.0, "Sm": 0.02, "Pm": 0.02}, "lowest_empty_state_shares": {"O": 0.38, "Si": 0.0, "Hf": 0.62, "Sm": 0.0, "Pm": 0.0}, "threshold_shift_V": -0.064, "largest_force_left_eV_per_angstrom": 0.078, "dopants": {"Pm": {"effective_coordination_number": 4.91, "oxygen_bond_angstrom": 2.345, "share_of_its_oxygens_on_Si": 0.25, "share_of_its_oxygens_on_Hf": 0.5}, "Sm": {"effective_coordination_number": 5.03, "oxygen_bond_angstrom": 2.311, "share_of_its_oxygens_on_Si": 0.5, "share_of_its_oxygens_on_Hf": 0.29}}, "Si_O_Si_bridges": 42, "oxygens_on_one_Si": 12, "O_O_bonds": 0}, "structure_from_the_learned_potentials": {"cell_angstrom": [10.5, 10.5, 31.0], "elements": "O O Si O Si Si Si O O O O Si O O O O O O O Si O Si O Si O Si Si O O Si O Si O O O O O Si O O Si O Si Si O O Si O O O O Si Si O O O Si O Si O O O O O O O O Si O Si Si O O O O O Hf O O Hf Hf Hf O O Hf O O O O O Hf O O Hf Hf Hf Hf O O O O O Hf O Hf O O O Hf O O O O O O O Hf Hf Hf Hf Hf O Hf Hf O O O O O O Hf O O Hf O O O Hf O O Hf O O O O Sm Sm Sm O O Pm O Pm Pm O O Sm O O O O O Sm O Pm O O O O O Pm Pm O Sm", "tags": "101011100100100101101010100100100100001110111010000001001110011101100010112121111111211222211212121111211221211222221111112121111111211112211111111111111111111111111111111111", "positions_angstrom": [[3.534, 1.308, 9.844], [4.858, 1.587, 7.504], [4.964, 6.868, 9.339], [4.294, 5.002, 6.583], [1.172, 1.799, 12.373], [3.41, 0.163, 10.983], [1.799, 1.496, 15.331], [9.667, 4.363, 5.987], [8.791, 8.791, 8.13], [2.928, 9.217, 10.57], [9.619, 6.216, 7.65], [8.195, 3.984, 6.608], [4.296, 3.77, 11.84], [8.882, 0.385, 5.036], [7.023, 5.058, 6.252], [8.849, 4.97, 10.489], [2.601, 3.229, 5.771], [6.461, 0.459, 13.891], [7.994, 2.378, 10.586], [2.325, 1.642, 5.872], [1.287, 0.112, 16.016], [7.65, 1.052, 5.882], [3.4, 1.202, 15.047], [9.894, 7.629, 8.387], [2.749, 3.88, 13.949], [5.708, 5.776, 6.839], [1.197, 8.036, 6.111], [10.263, 6.362, 12.399], [0.794, 8.129, 7.708], [0.125, 5.529, 6.556], [5.72, 7.875, 10.36], [8.999, 10.402, 8.136], [2.305, 1.253, 7.475], [2.779, 7.96, 21.519], [0.942, 1.291, 5.129], [7.701, 0.554, 7.434], [5.988, 5.991, 8.427], [3.509, 1.893, 8.382], [10.436, 9.295, 11.912], [5.907, 5.976, 12.177], [5.23, 4.903, 11.146], [0.524, 9.231, 5.258], [6.49, 7.436, 11.734], [7.404, 9.743, 13.424], [2.383, 0.77, 12.135], [8.339, 3.732, 8.204], [2.786, 4.235, 12.382], [3.242, 3.494, 8.391], [4.696, 9.592, 6.948], [5.389, 7.23, 6.178], [7.774, 2.646, 5.829], [4.857, 0.524, 6.246], [4.173, 8.086, 6.855], [8.039, 7.325, 11.38], [3.883, 7.493, 8.349], [3.593, 0.827, 5.263], [7.939, 3.77, 9.833], [1.72, 2.688, 16.409], [9.332, 6.391, 11.107], [1.544, 5.079, 7.216], [6.196, 0.616, 5.348], [8.067, 10.443, 12.053], [6.341, 4.12, 10.284], [10.191, 7.241, 9.952], [0.556, 6.672, 5.49], [9.322, 0.135, 9.7], [2.37, 8.704, 13.512], [10.387, 0.167, 5.616], [2.803, 8.039, 5.995], [2.924, 4.26, 6.986], [9.561, 10.491, 11.301], [10.269, 0.291, 7.226], [4.942, 2.782, 22.653], [8.478, 0.924, 23.129], [6.053, 4.483, 24.141], [4.845, 2.322, 18.491], [1.778, 6.229, 25.117], [4.948, 6.229, 22.765], [1.966, 6.512, 19.586], [1.265, 6.278, 21.429], [4.682, 7.288, 16.607], [3.472, 7.916, 19.538], [8.865, 2.476, 17.48], [8.423, 7.986, 23.13], [9.463, 0.981, 24.895], [7.598, 2.728, 21.575], [5.311, 4.52, 20.397], [6.051, 0.982, 24.148], [8.249, 2.73, 25.242], [3.107, 7.981, 25.079], [6.941, 6.235, 23.522], [4.724, 6.552, 18.536], [9.773, 9.747, 20.397], [1.778, 9.726, 25.121], [4.012, 7.955, 23.184], [6.941, 2.732, 23.523], [1.237, 2.849, 21.507], [8.247, 6.225, 25.238], [9.827, 2.738, 20.26], [6.637, 3.652, 16.59], [0.854, 6.748, 15.407], [4.675, 9.156, 15.8], [9.465, 4.481, 24.882], [2.121, 2.603, 19.711], [6.925, 2.25, 18.133], [3.103, 0.979, 25.068], [0.026, 2.723, 24.179], [6.338, 8.536, 12.927], [6.941, 9.733, 23.526], [8.434, 4.518, 23.148], [2.467, 6.186, 23.253], [8.246, 9.727, 25.248], [0.025, 6.228, 24.182], [0.025, 9.727, 24.19], [6.05, 7.983, 24.149], [0.738, 4.476, 25.955], [4.006, 4.532, 23.225], [4.07, 0.99, 23.262], [5.697, 10.02, 20.477], [8.78, 4.49, 21.035], [6.243, 6.203, 19.832], [7.636, 7.818, 19.39], [9.463, 7.981, 24.891], [8.842, 7.98, 21.029], [3.105, 4.483, 25.067], [5.226, 7.972, 20.72], [4.352, 0.994, 20.993], [2.504, 9.911, 23.167], [7.422, 9.731, 21.558], [7.708, 4.772, 19.237], [4.154, 2.949, 20.263], [5.013, 9.73, 22.644], [0.738, 0.981, 25.964], [8.836, 1.01, 21.077], [0.004, 4.999, 17.673], [4.181, 5.781, 15.573], [7.265, 0.782, 19.607], [1.777, 2.728, 25.115], [0.737, 7.975, 25.962], [7.438, 6.2, 21.539], [1.276, 9.659, 21.353], [0.262, 4.514, 21.875], [9.82, 6.269, 20.454], [2.46, 2.497, 23.204], [2.291, 9.679, 19.636], [0.352, 2.99, 18.13], [7.814, 2.338, 15.184], [4.152, 9.915, 13.862], [6.339, 3.062, 13.773], [6.792, 0.913, 16.753], [7.679, 9.142, 17.301], [9.709, 8.212, 17.035], [0.542, 4.922, 14.238], [8.297, 5.341, 16.899], [0.312, 7.999, 21.915], [2.876, 8.097, 17.51], [6.367, 1.852, 11.988], [5.017, 9.491, 18.686], [4.215, 5.756, 10.222], [10.273, 1.395, 11.728], [1.586, 3.26, 11.794], [4.813, 0.256, 11.789], [0.877, 6.971, 17.61], [6.7, 7.151, 16.673], [4.58, 3.618, 15.348], [0.886, 1.824, 13.995], [0.48, 0.99, 21.779], [8.428, 9.304, 14.564], [2.388, 5.752, 12.171], [2.886, 4.28, 21.472], [0.287, 8.847, 14.722], [3.473, 0.044, 17.42], [9.069, 4.125, 15.036], [1.665, 7.818, 11.663]]}, "structure_after_r2SCAN": {"cell_angstrom": [10.5, 10.5, 31.0], "elements": "O O Si O Si Si Si O O O O Si O O O O O O O Si O Si O Si O Si Si O O Si O Si O O O O O Si O O Si O Si Si O O Si O O O O Si Si O O O Si O Si O O O O O O O O Si O Si Si O O O O O Hf O O Hf Hf Hf O O Hf O O O O O Hf O O Hf Hf Hf Hf O O O O O Hf O Hf O O O Hf O O O O O O O Hf Hf Hf Hf Hf O Hf Hf O O O O O O Hf O O Hf O O O Hf O O Hf O O O O Sm Sm Sm O O Pm O Pm Pm O O Sm O O O O O Sm O Pm O O O O O Pm Pm O Sm", "tags": "101011100100100101101010100100100100001110111010000001001110011101100010112121111111211222211212121111211221211222221111112121111111211112211111111111111111111111111111111111", "positions_angstrom": [[3.589, 1.327, 9.849], [4.858, 1.587, 7.504], [4.956, 6.861, 9.344], [4.294, 5.002, 6.583], [1.192, 1.706, 12.436], [3.42, 0.11, 10.92], [2.056, 1.44, 15.363], [9.667, 4.363, 5.987], [8.791, 8.791, 8.13], [2.91, 9.207, 10.421], [9.619, 6.216, 7.65], [8.195, 3.984, 6.608], [4.273, 3.743, 11.854], [8.882, 0.385, 5.036], [7.023, 5.058, 6.252], [8.827, 4.956, 10.454], [2.601, 3.229, 5.771], [6.542, 0.453, 13.811], [8.025, 2.35, 10.524], [2.325, 1.642, 5.872], [1.632, 0.031, 16.066], [7.65, 1.052, 5.882], [3.659, 1.212, 15.041], [9.894, 7.629, 8.387], [2.737, 3.852, 14.037], [5.708, 5.776, 6.839], [1.197, 8.036, 6.111], [10.257, 6.255, 12.369], [0.794, 8.129, 7.708], [0.125, 5.529, 6.556], [5.717, 7.856, 10.374], [8.999, 10.402, 8.136], [2.305, 1.253, 7.475], [3.014, 7.833, 21.484], [0.942, 1.291, 5.129], [7.701, 0.554, 7.434], [5.988, 5.991, 8.427], [3.509, 1.893, 8.382], [10.432, 9.27, 11.903], [5.889, 5.958, 12.177], [5.201, 4.883, 11.157], [0.524, 9.231, 5.258], [6.504, 7.405, 11.736], [7.478, 9.732, 13.346], [2.395, 0.707, 12.071], [8.339, 3.732, 8.204], [2.776, 4.165, 12.465], [3.242, 3.494, 8.391], [4.696, 9.592, 6.948], [5.389, 7.23, 6.178], [7.774, 2.646, 5.829], [4.857, 0.524, 6.246], [4.173, 8.086, 6.855], [8.045, 7.292, 11.373], [3.883, 7.493, 8.349], [3.593, 0.827, 5.263], [7.932, 3.757, 9.818], [1.984, 2.648, 16.41], [9.326, 6.352, 11.088], [1.544, 5.079, 7.216], [6.196, 0.616, 5.348], [8.041, 10.359, 11.913], [6.321, 4.085, 10.305], [10.177, 7.221, 9.943], [0.556, 6.672, 5.49], [9.405, 0.154, 9.678], [2.35, 8.698, 13.518], [10.387, 0.167, 5.616], [2.803, 8.039, 5.995], [2.924, 4.26, 6.986], [9.574, 10.467, 11.287], [10.269, 0.291, 7.226], [5.192, 2.649, 22.653], [8.72, 0.794, 23.104], [6.287, 4.353, 24.118], [4.973, 2.002, 18.415], [2.013, 6.099, 25.094], [5.188, 6.084, 22.726], [2.192, 6.385, 19.548], [1.51, 6.166, 21.399], [4.943, 7.175, 16.591], [3.704, 7.783, 19.505], [8.95, 2.549, 17.442], [8.655, 7.852, 23.11], [9.698, 0.85, 24.872], [7.83, 2.602, 21.557], [5.564, 4.323, 20.207], [6.286, 0.852, 24.125], [8.484, 2.6, 25.219], [3.342, 7.851, 25.056], [7.175, 6.105, 23.499], [4.966, 6.448, 18.511], [10.024, 9.619, 20.401], [2.013, 9.596, 25.098], [4.251, 7.816, 23.149], [7.176, 2.602, 23.5], [1.475, 2.739, 21.486], [8.482, 6.095, 25.215], [10.051, 2.632, 20.259], [6.667, 3.442, 16.55], [0.793, 6.876, 15.341], [4.925, 9.065, 15.827], [9.7, 4.351, 24.859], [2.334, 2.511, 19.681], [7.06, 2.024, 18.057], [3.338, 0.848, 25.045], [0.261, 2.593, 24.156], [6.399, 8.492, 12.952], [7.176, 9.602, 23.503], [8.667, 4.405, 23.121], [2.706, 6.057, 23.229], [8.481, 9.596, 25.225], [0.26, 6.098, 24.159], [0.26, 9.596, 24.167], [6.285, 7.852, 24.126], [0.973, 4.346, 25.932], [4.238, 4.392, 23.21], [4.315, 0.864, 23.246], [5.932, 9.879, 20.458], [9.014, 4.378, 21.011], [6.492, 6.079, 19.786], [7.873, 7.754, 19.377], [9.698, 7.851, 24.868], [9.083, 7.868, 21.024], [3.34, 4.352, 25.044], [5.451, 7.844, 20.721], [4.59, 0.869, 20.986], [2.733, 9.777, 23.142], [7.662, 9.612, 21.542], [7.985, 4.742, 19.21], [4.356, 2.787, 20.181], [5.248, 9.601, 22.63], [0.972, 0.851, 25.941], [9.083, 0.894, 21.056], [0.079, 5.045, 17.492], [4.422, 5.715, 15.519], [7.508, 0.64, 19.569], [2.012, 2.598, 25.092], [0.971, 7.845, 25.939], [7.655, 6.078, 21.51], [1.517, 9.54, 21.326], [0.501, 4.404, 21.856], [10.068, 6.167, 20.432], [2.696, 2.386, 23.185], [2.528, 9.558, 19.597], [0.532, 3.017, 18.072], [7.933, 2.189, 15.044], [4.243, 9.802, 13.85], [6.3, 3.048, 13.758], [7.102, 0.676, 16.715], [7.829, 8.996, 17.336], [9.956, 8.616, 16.992], [0.582, 5.052, 14.208], [8.364, 5.05, 16.848], [0.554, 7.883, 21.913], [3.129, 8.005, 17.48], [6.288, 1.86, 11.877], [5.277, 9.352, 18.671], [4.199, 5.746, 10.223], [10.241, 1.353, 11.857], [1.576, 3.187, 11.892], [4.827, 0.114, 11.712], [0.95, 7.084, 17.602], [6.981, 6.986, 16.671], [4.676, 3.541, 15.292], [1.033, 1.611, 14.071], [0.718, 0.875, 21.754], [8.58, 9.402, 14.443], [2.378, 5.676, 12.246], [3.151, 4.141, 21.441], [0.361, 8.995, 14.78], [3.722, -0.125, 17.405], [9.194, 4.073, 14.928], [1.672, 7.782, 11.628]]}, "notes_on_the_results": {"known_limit": "Where our DFT code holds a lanthanide's 4f shell in the core, it uses pslibrary's PAW files with an added f projector. That projector was set by agreement with VASP, so a repeat in VASP isn't wholly independent. "}, "run_times": ["melt and quench of 2 cells with the learned potential PET-MAD, 64 runs (174 atoms): 3,325 to 5,804 s each on 4 vCPUs (AMD EPYC, Intel Xeon).", "r²SCAN relaxation in our DFT code, 128 runs (174 atoms): 193 to 1,130 s each on 16 vCPUs (AMD EPYC, Intel Xeon).", "HSE06 single point in our DFT code, 4 runs (174 atoms): 570 to 1,102 s each on 16 vCPUs (AMD EPYC, Intel Xeon)."]}